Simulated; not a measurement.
{"material": "amorphous Sc₂O₃", "defect": "C in place of O", "method": "These results are calculated by density functional theory, in the hybrid HSE06 unless a key names another functional. The film is modelled by 6 periodic cells, with no surface, which were chosen from 11 for a low energy and a wide gap. First the learned potential PET-MAD-S 1.6 quenched them from the melt at about 300 K/ps, with springs to keep hot anions from pairing. r²SCAN then aged each by keeping whichever of over 100 local disturbances lowered it, and r²SCAN+rVV10 relaxed it to zero stress. Plain r²SCAN then relaxed its atoms once more. Each site is a random O atom of a cell. The film only relaxes about the defect, and isn't melted or annealed with it, so an impurity that was there during growth may be bonded otherwise. Our plane-wave PAW DFT code relaxed each charge at fixed volume and spin, first in r²SCAN (500 eV) from distorted starts and from the neighbouring charges' structures, and then in HSE06 (450 eV) from the best of those, at Γ. Spin–orbit coupling and zero-point motion are left out. Charged cells have Kumagai and Oba's correction, and vertical levels that of Gake et al., both in our own code, with the film's dielectric constants from perturbation theory in r²SCAN, at Γ in one to three of its cells.", "known_error": "In our tests, mostly on vacancies, H and main-group guests in oxides and nitrides, a site's thermodynamic level in HSE06 moved by 0.05 eV in VASP at the same structures (root mean square), by 0.2 in a cell four times as large, and by 0.2 with 60% more starts, which moved a mean of six sites by 0.1. Most hardly moved, and a few by 1 eV or more. Those starts moved HSE06's vertical levels by 0.4 eV, and formation energies in both HSE06 and r²SCAN by 0.2, apart from two sites in Si₃N₄. Where we compared them, HSE06's gaps of such cells lay from about 1.5 eV under measured ones (SiO₂ and AlN) to about 1 over (Nb₂O₅), so whether a level near an edge is in a real film's gap isn't settled.", "check_against_measurements": "In HSE06, eleven vertical levels in amorphous oxides were 0.9 eV from measured absorption, photoemission and detrapping energies (root mean square), which misses our bar of 0.6, though an absorption also has the attraction that these leave out. The error in a change was 1.2 eV, against 2.1 for predicting none. HSE06's thermodynamic levels in two silicate glasses failed against redox potentials in melts: under 80% of pairs were in order, and changes were worse than predicting none. A melt compensates each charge and these cells don't, and the errors follow the defect's charge, by about 1 eV for each unit.", "definitions": "A level is the Fermi level at which two relaxed charges are equal in energy, whatever barrier lies between them. A vertical level keeps the atoms of its first charge, and has no attraction between electron and hole. Each method's edges are its own highest filled and lowest empty levels of the same cell with nothing added. They can be tail states, and they and the film's own traps can lie on the miscoordinated atoms that a fast quench leaves. U is the level at which a charge gains an electron less that at which it loses one. It is given only at sites where every carrier is on or beside the defect, so its mean needn't be the difference of the mean levels. A carrier counts as spread if under about half of it lies in a sphere of 15 atoms' volume. So small a cell can't hold a shallow, hydrogen-like state. A state with no unpaired electron is spin-restricted. Each method has its own state of each charge, which is the lowest that it found, except that one with a spread carrier has to be 0.7 eV lower to count, and one with a carrier trapped elsewhere 0.5 eV. Charges that weren't tried can be lower, as the film itself can trap further carriers. A bond is any contact within 0.45 Å of the covalent radii's sum that no third atom bridges at over 80°. Formation energies have the Fermi level at the method's own valence edge, and exchange atoms with graphite and O₂ molecules. They leave out what the glass itself gained, where undoing the defect shows a gain. An atom's spin or share is that in its Voronoi cell.", "charges_tried": ["+2", "+1", "0", "−1", "−2"], "site": "5 of 6", "place_angstrom": [6.27, 8.39, 5.98], "bonds_of_the_O_that_was_there_in_r2scan": "Sc at 1.98, Sc at 2.05, Sc at 2.11, Sc at 2.48 Å", "the_host_cells_atoms_by_number_of_bonds_in_r2scan": {"O": {"3": 8, "4": 53, "5": 2}, "Sc": {"5": 11, "6": 26, "7": 5}}, "structure_before_relaxing_made_from_the_r2scan_host": {"lattice_angstrom": [[10.518, -0.123, 0.108], [-0.118, 10.982, 0.083], [0.105, 0.084, 10.846]], "positions_angstrom": {"O1": [6.5, -0.03, 3.46], "O2": [6.84, 2.67, 5.05], "O3": [3.23, 4.29, 2.77], "O4": [3.95, -0.95, 3.33], "O5": [5.04, 7.86, 0.3], "O6": [5.99, 0.11, 6.39], "O7": [1.18, 1.28, 5.27], "O8": [9.23, 2.09, 10.16], "O9": [8.89, 8.97, 6.63], "O10": [5.4, 5.91, -1.46], "O11": [10.9, 10.58, 10.19], "O12": [6.25, -0.32, 0.74], "O13": [9.0, -0.37, 1.39], "O14": [8.16, 3.49, 7.5], "O15": [5.26, 9.25, 8.31], "O16": [3.16, 1.71, 8.37], "O17": [5.86, 2.42, 2.44], "O18": [6.55, 3.13, 10.33], "O19": [8.63, 0.66, 7.03], "O20": [10.67, 5.75, 2.15], "O21": [0.53, 10.8, 7.45], "O22": [5.48, 3.18, 7.77], "O23": [0.5, 2.74, 8.07], "O24": [7.52, 6.22, 3.82], "O25": [0.6, 2.98, 2.21], "O26": [2.74, 4.35, 7.74], "O27": [1.46, 2.12, 10.8], "O28": [7.48, 7.95, 8.78], "O29": [11.72, 0.1, 1.99], "O30": [9.42, 0.78, 4.06], "O31": [5.35, 4.83, 4.64], "O32": [3.49, 9.95, 0.95], "O33": [5.79, 8.33, 3.07], "O34": [3.35, 1.62, 3.09], "O35": [3.02, 10.1, 9.26], "O36": [5.55, 5.5, 1.45], "O37": [8.7, 8.67, 3.5], "O38": [9.23, 3.96, 4.58], "O39": [8.34, 5.58, 9.3], "O40": [8.46, 2.61, 1.83], "O41": [0.13, 5.57, 7.64], "O42": [3.38, 10.1, 5.92], "O43": [1.27, 3.91, 5.24], "O44": [11.55, 6.57, 4.77], "O45": [8.19, 5.34, 1.13], "O46": [3.52, 7.18, 3.81], "O47": [-0.1, 8.02, 9.47], "O48": [8.73, 6.26, 6.18], "O49": [6.28, 5.56, 6.9], "O50": [2.6, 6.85, 1.38], "O51": [7.87, 8.06, 0.92], "O52": [2.52, 6.78, 9.68], "O53": [5.7, 11.73, 9.17], "O54": [8.25, 10.55, 9.48], "O55": [1.39, 8.05, 7.1], "O56": [3.48, 4.03, 10.62], "O57": [3.83, 2.79, 5.69], "O58": [3.76, 6.68, 6.73], "O59": [0.93, 9.63, 4.45], "O60": [-0.04, 8.36, 1.3], "O61": [3.76, 12.43, 0.53], "O62": [0.44, 4.79, 10.35], "Sc63": [4.93, 9.73, 10.27], "Sc64": [2.27, 8.16, 5.33], "Sc65": [4.77, 0.51, 2.03], "Sc66": [1.0, 6.9, 11.03], "Sc67": [4.08, 6.03, 10.86], "Sc68": [-0.15, 9.83, 2.69], "Sc69": [2.46, 0.13, 4.19], "Sc70": [1.27, 9.39, 8.56], "Sc71": [10.0, 0.84, 8.66], "Sc72": [1.88, 3.52, 9.44], "Sc73": [7.03, 6.83, 10.56], "Sc74": [2.06, 2.59, 6.62], "Sc75": [2.07, 5.88, 3.12], "Sc76": [4.53, 3.13, 3.89], "Sc77": [4.14, 10.96, 7.67], "Sc78": [3.9, 8.4, 2.1], "Sc79": [8.91, 6.89, 2.31], "Sc80": [9.2, 7.08, 8.05], "Sc81": [5.51, 6.31, 3.33], "Sc82": [9.27, 9.21, -0.13], "Sc83": [2.1, 6.3, 7.84], "Sc84": [7.44, 4.71, 5.33], "Sc85": [7.19, 9.55, 2.24], "Sc86": [7.39, 1.07, 10.39], "Sc87": [6.74, 4.52, 8.58], "Sc88": [9.63, 4.0, 8.81], "Sc89": [10.09, -0.31, 5.8], "Sc90": [7.99, 7.82, 5.19], "Sc91": [4.67, 2.43, 9.55], "Sc92": [5.48, 7.33, 7.62], "Sc93": [4.44, 4.57, 6.56], "Sc94": [2.24, 11.23, 10.89], "Sc95": [7.3, 9.84, 7.71], "Sc96": [10.63, 2.53, 4.25], "Sc97": [6.94, 1.9, 6.86], "Sc98": [2.62, 2.8, 1.51], "Sc99": [7.62, 1.66, 3.51], "Sc100": [6.74, 3.82, 1.28], "Sc101": [9.84, 4.16, 1.33], "Sc102": [5.27, 9.84, 4.9], "Sc103": [-0.06, 5.33, 5.59], "Sc104": [-0.33, 1.41, 0.99], "C105": [6.27, 8.39, 5.98]}}, "gap_in_hse06_ev": 5.32, "gap_in_r2scan_ev": 4.04, "levels": [{"charges": "+2/+1", "above_valence_edge_in_hse06_ev": 2.83, "below_conduction_edge_in_hse06_ev": 2.49, "above_valence_edge_in_r2scan_ev": 2.02}, {"charges": "+1/0", "above_valence_edge_in_hse06_ev": 3.15, "below_conduction_edge_in_hse06_ev": 2.17, "above_valence_edge_in_r2scan_ev": 2.39}, {"charges": "0/−1", "above_valence_edge_in_hse06_ev": 2.92, "below_conduction_edge_in_hse06_ev": 2.4, "above_valence_edge_in_r2scan_ev": 2.05, "notes_on_hse06": ["Here neither charge is the lowest anywhere in the gap."]}, {"charges": "−1/−2", "above_valence_edge_in_hse06_ev": 2.82, "below_conduction_edge_in_hse06_ev": 2.5, "above_valence_edge_in_r2scan_ev": 2.07}, {"charges": "+1/−1", "above_valence_edge_in_hse06_ev": 3.04, "below_conduction_edge_in_hse06_ev": 2.29, "above_valence_edge_in_r2scan_ev": 2.22}, {"charges": "0/−2", "above_valence_edge_in_hse06_ev": 2.87, "below_conduction_edge_in_hse06_ev": 2.45, "above_valence_edge_in_r2scan_ev": 2.06}, {"charges": "+1/−2", "above_valence_edge_in_hse06_ev": 2.96, "below_conduction_edge_in_hse06_ev": 2.36, "above_valence_edge_in_r2scan_ev": 2.17}], "vertical_levels": [{"from_charge": "+2", "to_charge": "+1", "above_valence_edge_in_hse06_ev": 3.97, "below_conduction_edge_in_hse06_ev": 1.35}, {"from_charge": "+1", "to_charge": "+2", "above_valence_edge_in_hse06_ev": 1.62, "below_conduction_edge_in_hse06_ev": 3.7}, {"from_charge": "+1", "to_charge": "0", "above_valence_edge_in_hse06_ev": 4.51, "below_conduction_edge_in_hse06_ev": 0.81}, {"from_charge": "0", "to_charge": "+1", "above_valence_edge_in_hse06_ev": 1.41, "below_conduction_edge_in_hse06_ev": 3.91}, {"from_charge": "−1", "to_charge": "0", "above_valence_edge_in_hse06_ev": 1.2, "below_conduction_edge_in_hse06_ev": 4.12}, {"from_charge": "−1", "to_charge": "−2", "above_valence_edge_in_hse06_ev": 3.73, "below_conduction_edge_in_hse06_ev": 1.59}, {"from_charge": "−2", "to_charge": "−1", "above_valence_edge_in_hse06_ev": 1.91, "below_conduction_edge_in_hse06_ev": 3.41}], "u_by_charge_in_hse06_ev": {"+1": 0.33, "0": -0.24, "−1": -0.1}, "states_in_hse06": [{"charge": "+2", "unpaired_electrons": 0, "carriers": "on or beside the defect", "lowest_of_the_charges_tried_at_fermi_levels": "below 2.83 eV", "formation_energy_in_r2scan_ev": 4.46, "correction_included_in_hse06_ev": 0.28, "bonds_of_the_added_C": "O at 1.25, Sc at 2.16, Sc at 2.23, Sc at 2.29 Å", "new_bonds_between_anions": ["O15–C105 at 1.25 Å"], "unpaired_electrons_tried_in_either_method": [0, 2], "starts": {"HSE06": 1, "r²SCAN": 13}, "largest_force_ev_per_angstrom": 0.014, "relaxed_positions_of_atoms_that_moved_over_0.15_angstrom": {"O4": [3.78, -0.99, 3.33], "O6": [6.08, 0.14, 6.53], "O7": [1.01, 1.39, 5.25], "O8": [9.36, 2.08, 10.23], "O9": [8.69, 8.95, 6.79], "O11": [11.17, 10.5, 10.2], "O15": [4.81, 8.6, 6.26], "O16": [3.18, 1.71, 8.76], "O18": [6.7, 3.13, 10.38], "O19": [8.74, 0.74, 7.16], "O28": [6.29, 8.66, 8.8], "O29": [11.63, 0.22, 2.37], "O30": [9.26, 0.84, 4.19], "O32": [3.54, 10.01, 0.8], "O33": [5.69, 8.29, 2.87], "O35": [3.38, 10.05, 8.94], "O39": [8.29, 5.91, 9.19], "O42": [3.34, 10.82, 5.87], "O43": [1.23, 4.01, 5.06], "O44": [11.37, 6.66, 4.59], "O53": [5.88, 11.65, 9.21], "O54": [8.45, 10.53, 9.57], "O55": [1.5, 7.98, 7.0], "O58": [3.79, 6.36, 6.83], "O59": [0.82, 9.68, 4.55], "Sc63": [5.12, 9.67, 10.2], "Sc64": [2.09, 8.16, 5.12], "Sc69": [2.32, 0.27, 4.09], "Sc70": [1.45, 9.32, 8.48], "Sc71": [10.15, 0.8, 8.74], "Sc72": [1.98, 3.4, 9.45], "Sc73": [6.87, 6.77, 10.83], "Sc74": [1.91, 2.77, 6.45], "Sc77": [4.11, 11.44, 7.57], "Sc80": [9.37, 7.06, 7.96], "Sc82": [9.46, 9.21, -0.05], "Sc86": [7.54, 1.04, 10.48], "Sc91": [4.85, 2.52, 9.73], "Sc92": [5.42, 7.12, 7.7], "Sc93": [4.48, 4.44, 6.64], "Sc94": [2.54, 11.37, 10.5], "Sc95": [7.37, 10.11, 7.87], "Sc96": [10.48, 2.57, 4.17], "Sc97": [7.08, 1.98, 6.9], "Sc102": [5.09, 10.17, 4.91], "Sc104": [-0.2, 1.38, 1.09], "C105": [5.98, 8.36, 5.87]}}, {"charge": "+1", "unpaired_electrons": 1, "carriers": "on or beside the defect", "lowest_of_the_charges_tried_at_fermi_levels": "above 2.83 eV and below 2.96 eV", "formation_energy_in_r2scan_ev": 6.48, "correction_included_in_hse06_ev": 0.05, "bonds_of_the_added_C": "O at 1.33, Sc at 2.08, Sc at 2.21, Sc at 2.22, Sc at 2.76 Å", "new_bonds_between_anions": ["O15–C105 at 1.34 Å"], "atoms_with_most_spin": [{"atom": "C105", "spin": 0.54}, {"atom": "O15", "spin": 0.18, "from_the_added_atom_angstrom": 1.3, "bonds": "C at 1.33, Sc at 2.05, Sc at 2.11 Å"}], "other_minima": [{"uncorrected_energy_over_this_in_hse06_ev": 0.62, "unpaired_electrons": 1}], "unpaired_electrons_tried_in_either_method": [1, 3], "starts": {"HSE06": 2, "r²SCAN": 15}, "largest_force_ev_per_angstrom": 0.03, "relaxed_positions_of_atoms_that_moved_over_0.15_angstrom": {"O4": [3.81, -1.0, 3.33], "O6": [6.06, 0.18, 6.56], "O7": [1.02, 1.36, 5.24], "O9": [8.84, 8.91, 6.78], "O11": [11.15, 10.5, 10.19], "O15": [4.78, 8.64, 6.27], "O16": [3.16, 1.71, 8.75], "O28": [6.33, 8.62, 8.86], "O29": [11.64, 0.2, 2.33], "O30": [9.27, 0.82, 4.16], "O32": [3.55, 10.02, 0.8], "O33": [5.72, 8.3, 2.77], "O35": [3.36, 10.03, 8.96], "O39": [8.3, 5.9, 9.16], "O42": [3.33, 10.85, 5.87], "O54": [8.41, 10.5, 9.51], "O55": [1.53, 8.0, 7.02], "O58": [3.78, 6.35, 6.79], "Sc63": [5.12, 9.68, 10.19], "Sc64": [2.22, 8.16, 5.16], "Sc69": [2.34, 0.25, 4.08], "Sc70": [1.43, 9.33, 8.49], "Sc73": [6.84, 6.82, 10.78], "Sc74": [1.92, 2.72, 6.47], "Sc77": [4.1, 11.4, 7.59], "Sc80": [9.38, 7.07, 7.92], "Sc82": [9.43, 9.21, -0.08], "Sc91": [4.83, 2.51, 9.72], "Sc92": [5.43, 7.16, 7.63], "Sc94": [2.52, 11.36, 10.51], "Sc95": [7.37, 9.99, 7.73], "Sc96": [10.49, 2.54, 4.18], "Sc97": [7.08, 1.96, 6.9], "Sc102": [5.11, 10.17, 4.95], "C105": [6.04, 8.4, 5.89]}}, {"charge": "0", "unpaired_electrons": 0, "carriers": "on or beside the defect", "formation_energy_in_r2scan_ev": 8.87, "bonds_of_the_added_C": "O at 1.50, Sc at 2.19, Sc at 2.19, Sc at 2.24, Sc at 2.38, Sc at 2.39 Å", "new_bonds_between_anions": ["O15–C105 at 1.50 Å"], "other_minima": [{"uncorrected_energy_over_this_in_hse06_ev": 0.57, "unpaired_electrons": 2}], "unpaired_electrons_tried_in_either_method": [0, 2], "starts": {"HSE06": 3, "r²SCAN": 24}, "largest_force_ev_per_angstrom": 0.014, "relaxed_positions_of_atoms_that_moved_over_0.15_angstrom": {"O2": [6.96, 2.82, 5.04], "O3": [3.09, 4.35, 2.68], "O6": [5.91, 0.38, 6.34], "O9": [9.01, 9.02, 6.73], "O10": [5.37, 5.76, -1.5], "O14": [8.25, 3.4, 7.67], "O15": [5.36, 9.05, 7.3], "O18": [6.56, 2.93, 10.34], "O22": [5.54, 3.04, 7.83], "O24": [7.41, 6.45, 4.01], "O30": [9.35, 0.94, 4.14], "O35": [3.16, 10.01, 9.13], "O36": [5.62, 5.39, 1.06], "O38": [9.27, 4.2, 4.5], "O42": [3.26, 10.35, 5.82], "O44": [11.43, 6.72, 4.71], "O45": [8.19, 5.33, 1.3], "O46": [3.37, 7.37, 3.89], "O49": [6.39, 5.38, 6.94], "O53": [5.64, 11.45, 9.18], "O55": [1.6, 8.07, 7.09], "O58": [3.96, 6.48, 6.65], "O59": [0.82, 9.76, 4.44], "Sc64": [2.09, 8.38, 5.24], "Sc69": [2.38, 0.27, 4.04], "Sc73": [6.92, 6.74, 10.74], "Sc76": [4.44, 3.32, 3.81], "Sc77": [4.08, 11.1, 7.56], "Sc81": [5.26, 6.93, 4.55], "Sc84": [7.46, 4.84, 5.25], "Sc87": [6.8, 4.38, 8.68], "Sc90": [8.05, 7.97, 5.32], "Sc92": [5.64, 7.08, 7.75], "Sc93": [4.52, 4.43, 6.62], "Sc102": [5.19, 10.13, 4.91], "C105": [6.09, 8.54, 6.11]}}, {"charge": "−1", "unpaired_electrons": 1, "carriers": "on or beside the defect", "formation_energy_in_r2scan_ev": 10.92, "correction_included_in_hse06_ev": 0.09, "bonds_of_the_added_C": "Sc at 2.12, Sc at 2.16, Sc at 2.25, Sc at 2.26, Sc at 2.57 Å", "atoms_with_most_spin": [{"atom": "C105", "spin": 0.7}], "other_minima": [{"uncorrected_energy_over_this_in_hse06_ev": 0.29, "unpaired_electrons": 1}, {"uncorrected_energy_over_this_in_hse06_ev": 1.96, "unpaired_electrons": 1}], "unpaired_electrons_tried_in_either_method": [1], "starts": {"HSE06": 3, "r²SCAN": 20}, "largest_force_ev_per_angstrom": 0.017, "relaxed_positions_of_atoms_that_moved_over_0.15_angstrom": {"O9": [9.02, 9.02, 6.72], "O24": [7.5, 6.39, 3.96], "O30": [9.37, 0.9, 4.15], "O36": [5.63, 5.41, 1.01], "O38": [9.28, 4.1, 4.53], "O42": [3.33, 10.26, 5.87], "O45": [8.21, 5.32, 1.29], "O46": [3.43, 7.36, 3.85], "O55": [1.55, 8.09, 7.12], "O58": [3.87, 6.56, 6.67], "Sc64": [2.2, 8.31, 5.3], "Sc69": [2.42, 0.21, 4.05], "Sc73": [6.91, 6.78, 10.69], "Sc76": [4.47, 3.29, 3.82], "Sc81": [5.4, 6.91, 4.35], "Sc90": [8.2, 7.91, 5.28], "Sc102": [5.24, 10.11, 4.91], "C105": [6.21, 8.41, 5.82]}}, {"charge": "−2", "unpaired_electrons": 0, "lowest_of_the_charges_tried_at_fermi_levels": "above 2.96 eV", "formation_energy_in_r2scan_ev": 12.99, "correction_included_in_hse06_ev": 0.36, "bonds_of_the_added_C": "Sc at 2.08, Sc at 2.11, Sc at 2.17, Sc at 2.19, Sc at 2.54 Å", "unpaired_electrons_tried_in_either_method": [0], "starts": {"HSE06": 1, "r²SCAN": 9}, "largest_force_ev_per_angstrom": 0.011, "relaxed_positions_of_atoms_that_moved_over_0.15_angstrom": {"O9": [9.03, 8.99, 6.72], "O10": [5.32, 5.89, -1.6], "O33": [5.77, 8.26, 2.79], "O36": [5.64, 5.41, 0.97], "O42": [3.34, 10.26, 5.91], "O46": [3.45, 7.34, 3.83], "O55": [1.54, 8.1, 7.13], "Sc73": [6.88, 6.81, 10.62], "Sc76": [4.5, 3.28, 3.84], "Sc81": [5.5, 6.95, 4.29], "Sc90": [8.2, 7.89, 5.24], "Sc102": [5.28, 10.07, 4.98], "C105": [6.25, 8.36, 5.76]}}]}